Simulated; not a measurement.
{"material": "A free film of polar orthorhombic (Pca2₁) Hf0.5Zr0.5O2 with (111) faces, 8 layers of cations thick, at its crystal's own lattice, bare", "series": ["A free film of polar orthorhombic (Pca2₁) Hf0.5Zr0.5O2 with (111) faces, at its crystal's own lattice, bare. What changes is the thickness.", "A free film of a compound in the phase polar orthorhombic (Pca2₁) with (111) faces, 8 layers of cations thick, at its crystal's own lattice, bare. What changes is the compound.", "A free film of Hf0.5Zr0.5O2 with faces that come from the fluorite cube's {111}, 8 layers of cations thick, at its crystal's own lattice, bare. What changes is the phase and its face.", "A free film of polar orthorhombic (Pca2₁) Hf0.5Zr0.5O2 with (111) faces, 8 layers of cations thick, bare. What changes is the strain.", "A free film of polar orthorhombic (Pca2₁) Hf0.5Zr0.5O2 with (111) faces, 8 layers of cations thick, at its crystal's own lattice. What changes is what cancels the polarisation's bound charge.", "A free film of polar orthorhombic (Pca2₁) Hf0.5Zr0.5O2 with (111) faces, 8 layers of cations thick, at its crystal's own lattice, with both faces ended alike. What changes is the ending."], "method": "Plane-wave PAW DFT in VASP 6.6.1, with static nuclei and a 600 eV cutoff, on a neutral periodic film of Zr16Hf16O64 with 14 Å of vacuum and a dipole correction. It was cut from the crystal's r²SCAN+rVV10 structure (indexed on a cell of 5.248, 5.039 and 5.061 Å at 90.0°, 90.2° and 90.0°), with a face of 7.142 × 7.275 Å at 60.9°. Hf and Zr fill alternate planes, which cross the film. Energies are on a 1×2 k-mesh that is shifted off Γ. Levels are on a 2×2 one with Γ, which can miss a band's edge, and so are HSE06's energies, as differences from r²SCAN+rVV10's. One-shot HSE06 is HSE06's energy and levels on r²SCAN+rVV10's orbitals, without self-consistency. There is no vibrational energy, substrate or electrode. The learned potential PET-MAD, with an electrostatic term of ours, relaxed 524 arrangements of a face on 1 cut between the layers of cations, with the inside held, and then 20 whole films. It also relaxed 1 start made from the forms that like films take at another thickness or strain, in a smaller cell or in a like compound, or from its own with Hf and Zr exchanged. With steps from PET-MAD, r²SCAN+rVV10 relaxed 3 structures, and this is the lowest that keeps the phase. The others ended +0.06 and +0.22 eV from it. No larger cell was searched, and no other phase unless this film or a like one fell into it. Every atom was free, with no symmetry. The other functionals' values are single points on that structure and on its crystal's. By our own marks, a film keeps its phase if at most a twentieth of its middle layers' bonds break, as few are new, and as vectors they lie within 0.35 Å of the crystal's on average. A bond that moves by over 1.2 Å counts as broken.", "known_errors": ["r²SCAN+rVV10's bare surface energies, as means over Wulff shapes, against 17 measured on oxides, nearly all by calorimetry on powders: 28% off on average (our mark is 25%), and 7 are too large in size; the changes between them are 79% off (mark 50%), and 37 of 49 go the right way. This missed our marks. The measurements disagree too: monoclinic ZrO2 has 3.45 J/m² by its heat of solution (Radha et al., 2009), and 1.93 by that of adsorbing water (Drazin and Castro, 2015).", "r²SCAN+rVV10's shifts of the outer atoms, against 18 from diffraction on TiO2, Al2O3, MgO and ZnO: 64% off on average (our mark is 40%), and 12 are too large in size; 16 of 18 have the right sign. This missed our marks.", "The crystals' ionisation energies in HSE06, one-shot or self-consistent, against 9 from photoemission on oxides and GaN: 7% off on average (our mark is 10%), and 3 are too large in size; the changes between them are 71% off (mark 50%), and 24 of 27 go the right way. This missed our marks.", "A search with twice the effort, from another seed, found a lower form, by over 0.02 J/m², in 0 of 40 bare films that keep their phase. The largest gain was 0.00 J/m², or 0% of their mean surface energy.", "The records give the forms so found, but a film with no such start may have missed as much.", "In PBEsol, Quantum ESPRESSO's energies for each area differ from VASP's by 1.1% on average, in 82 of our bare films.", "On average over the 306 of our bare Hf0.5Zr0.5O2 films that had both, one-shot HSE06 differs from self-consistent HSE06 by 0.2% in the energy for each area, +0.05 eV (+0.6%) in the ionisation energy and +0.13 eV (+2.4%) in the gap."], "doubts": ["Some of these results are doubtful; see the notes after them."], "thickness_at_the_crystal's_density_nm": 2.36, "r²SCAN+rVV10_phase": "Of the 137 bonds that its middle has as cut, it has broken 0, and it has made 0 new. As vectors they lie 0.11 Å from the crystal's. The coordination there is 6.6. So it keeps its phase.", "energies": {"about": "The film's energy over that of its crystal, for the area of its two faces, so it's their mean.", "excess_energy_J_per_m2": {"r²SCAN+rVV10": 1.756, "r²SCAN": 1.5, "PBEsol": 1.439, "LDA": 1.684, "one-shot HSE06": 1.374, "spread_as_percent_of_the_main_value": 22}, "the_compound's_usual_phase": "monoclinic (P2₁/c)", "the_film's_energy_over_that_phase's_crystal_meV_per_cation": {"r²SCAN+rVV10": 349.7, "r²SCAN": 320.2, "PBEsol": 310.0, "LDA": 341.5, "one-shot HSE06": 309.4}, "its_own_crystal's_part_of_that_meV_per_cation": {"r²SCAN+rVV10": 38.7, "r²SCAN": 54.6, "PBEsol": 55.2, "LDA": 43.3, "one-shot HSE06": 66.1}}, "r²SCAN+rVV10_stress": {"about": "The film's stress beyond its crystal's, as the mean of its two faces. It's positive where a face would shrink, and x is along the cell's first axis.", "excess_stress_N_per_m": {"xx": 2.14, "yy": 2.51, "xy": 0.31}}, "r²SCAN+rVV10_polarisation": {"the_crystal's_bound_charge_by_formal_charges": "0.87 e on each face of the cell (31 μC/cm²), positive on the bottom", "cations'_mean_shift_against_the_anions_along_x_y_and_the_normal_A": {"in_the_crystal": [0.204, -0.127, -0.16], "in_the_film's_middle": [0.196, -0.108, -0.056]}, "about_that_shift": "The film's is the crystal's, plus the mean change in each middle cation's offset from the centre of the 8 anions that are its nearest in the unstrained crystal.", "that_shift_in_the_middle_along_the_crystal's_as_percent_of_it": 75}, "levels_eV": {"the_top's_vacuum_over_the_bottom's": {"r²SCAN+rVV10": 3.11, "r²SCAN": 3.12, "PBEsol": 2.83, "LDA": 2.83}, "about_the_edges": "Against the vacuum beside each face. The film's own edges are its last filled and first empty levels, wherever in the film they lie. The crystal's edges are those of the bulk, placed by the mean potential at the middle layers' cations, so they leave out surface states and confinement.", "the_film's_own_edges": {"r²SCAN+rVV10": {"top": {"ionisation_energy": 7.21, "electron_affinity": 5.61}, "bottom": {"ionisation_energy": 4.1, "electron_affinity": 2.5}, "gap": 1.6}, "one-shot HSE06": {"top": {"ionisation_energy": 7.95, "electron_affinity": 5.14}, "bottom": {"ionisation_energy": 4.84, "electron_affinity": 2.03}, "gap": 2.81}}, "the_crystal's_edges": {"r²SCAN+rVV10": {"top": {"ionisation_energy": 8.86, "electron_affinity": 4.31}, "bottom": {"ionisation_energy": 5.75, "electron_affinity": 1.2}, "gap": 4.55}, "one-shot HSE06": {"top": {"ionisation_energy": 9.61, "electron_affinity": 3.83}, "bottom": {"ionisation_energy": 6.5, "electron_affinity": 0.72}, "gap": 5.78}}}, "r²SCAN+rVV10_structure": {"about": "Coordinations are Hoppe's effective ones, with their weighted bond lengths. An anion's charge is Bader's, with its hydrogens'. A face's anions are those down to 1.2 Å under its outer layer of cations.", "space_group_within_0.05_A": "P1", "its_cut_leaves_two_like_faces": false, "the_crystal": {"coordination": 6.8, "bond_A": 2.139, "bader_charge_e": 2.67, "anions": ["4 O on 3 cations at 2.11 Å, -1.33 e", "4 O on 4 cations at 2.18 Å, -1.35 e"]}, "layers_of_cations_from_the_top": {"coordination": [5.6, 6.6, 6.6, 6.6, 6.6, 6.6, 6.6, 5.6], "bond_A": [2.115, 2.132, 2.13, 2.131, 2.131, 2.132, 2.13, 2.109], "bader_charge_e": [2.64, 2.68, 2.67, 2.67, 2.67, 2.67, 2.67, 2.64]}, "spacings_between_them_A": [2.951, 2.961, 2.966, 2.965, 2.964, 2.964, 2.952], "their_changes_from_the_crystal's_percent": [0.1, 0.4, 0.6, 0.6, 0.5, 0.5, 0.1], "each_face's_anions_and_any_foreign_ones_inside": {"top": ["2 O on 2 cations at 1.99 Å, -1.25 e", "4 O on 3 cations at 2.14 Å, -1.34 e", "2 O on 4 cations at 2.20 Å, -1.33 e"], "bottom": ["2 O on 2 cations at 2.05 Å, -1.31 e", "4 O on 3 cations at 2.15 Å, -1.34 e", "2 O on 4 cations at 2.18 Å, -1.35 e"]}, "cell_A": [[7.142, 0.0, 0.0], [3.541, 6.355, 0.0], [0.0, 0.0, 36.8]], "fractional_positions": {"O": "0.2794 0.2320 0.8103; 0.7684 0.9114 0.8042; 0.3301 0.8153 0.7996; 0.8209 0.2844 0.7985; 0.1603 0.6043 0.7794; 0.6936 0.6304 0.7636; 0.1423 0.1334 0.7532; 0.5429 0.2237 0.7526; 0.9518 0.9108 0.7309; 0.4257 0.5983 0.7230; 0.0099 0.4923 0.7199; 0.4939 0.9485 0.7174; 0.8228 0.2922 0.6983; 0.3544 0.3106 0.6823; 0.8117 0.8182 0.6749; 0.2005 0.9028 0.6718; 0.6097 0.5976 0.6507; 0.0846 0.2828 0.6414; 0.6675 0.1784 0.6387; 0.1560 0.6282 0.6376; 0.4828 0.9755 0.6188; 0.0147 0.9889 0.6020; 0.4669 0.5044 0.5940; 0.8600 0.5908 0.5913; 0.2704 0.2799 0.5696; 0.7410 0.9691 0.5611; 0.3274 0.8635 0.5585; 0.8155 0.3133 0.5575; 0.1421 0.6599 0.5380; 0.6736 0.6735 0.5213; 0.1253 0.1882 0.5134; 0.5197 0.2752 0.5106; 0.9284 0.9643 0.4893; 0.4003 0.6540 0.4806; 0.9864 0.5477 0.4779; 0.4746 0.9976 0.4767; 0.8009 0.3445 0.4574; 0.3326 0.3582 0.4408; 0.7846 0.8719 0.4329; 0.1784 0.9596 0.4300; 0.5875 0.6483 0.4086; 0.0584 0.3394 0.4000; 0.6456 0.2316 0.3975; 0.1336 0.6819 0.3962; 0.4591 0.0289 0.3770; 0.9915 0.0429 0.3605; 0.4433 0.5547 0.3521; 0.8368 0.6441 0.3492; 0.2463 0.3323 0.3280; 0.7165 0.0244 0.3200; 0.3063 0.9134 0.3171; 0.7918 0.3670 0.3154; 0.1179 0.7137 0.2964; 0.6519 0.7259 0.2796; 0.1023 0.2348 0.2716; 0.4948 0.3263 0.2684; 0.8957 0.0263 0.2488; 0.3799 0.7009 0.2384; 0.9696 0.5879 0.2380; 0.4483 0.0464 0.2363; 0.7610 0.4095 0.2074; 0.3045 0.3900 0.1957; 0.7615 0.9105 0.1932; 0.1384 0.0093 0.1897", "Hf": "0.0070 0.9458 0.7839; 0.0192 0.4115 0.7800; 0.6859 0.6312 0.7050; 0.6701 0.1188 0.7026; 0.3462 0.3107 0.6234; 0.3327 0.8004 0.6214; 0.0039 0.9953 0.5434; 0.9912 0.4851 0.5410; 0.6637 0.6791 0.4627; 0.6509 0.1692 0.4603; 0.3228 0.3633 0.3823; 0.3099 0.8523 0.3797; 0.9812 0.0478 0.3021; 0.9723 0.5330 0.2988; 0.6521 0.7278 0.2234; 0.6102 0.2202 0.2173", "Zr": "0.4869 0.9867 0.7817; 0.4967 0.4996 0.7785; 0.1673 0.1650 0.6986; 0.1534 0.6572 0.6970; 0.8241 0.8516 0.6193; 0.8111 0.3447 0.6173; 0.4831 0.5359 0.5385; 0.4715 0.0277 0.5360; 0.1419 0.2203 0.4580; 0.1303 0.7125 0.4556; 0.8006 0.9037 0.3775; 0.7890 0.3970 0.3749; 0.4573 0.5871 0.2964; 0.4482 0.0800 0.2949; 0.1217 0.2595 0.2160; 0.0930 0.7874 0.2148"}}, "notes_on_the_results": {"doubts": ["By formal charges, the crystal's polarisation and any moved ions leave over 11 μC/cm² on each face. So its energy and stress include those of the field and the changed polarisation throughout it, and aren't its faces' own."]}, "run_times": ["a crystal's r²SCAN+rVV10 relaxation in VASP, with steps from PET-MAD, 2 runs (12 atoms): 255 to 281 s each on 16 vCPUs (AMD EPYC, Intel Xeon).", "a search of the faces with the learned potential PET-MAD, 2 runs (96 atoms): 267 to 506 s each on 16 vCPUs (AMD EPYC, Intel Xeon).", "a film's r²SCAN+rVV10 relaxation in VASP, with steps from PET-MAD, 8 runs (96 atoms): 574 to 3,598 s each on 32 vCPUs (AMD EPYC, Intel Xeon).", "relaxations with the learned potential PET-MAD (96 atoms): 51 s on 8 vCPUs (Intel Xeon).", "a film's single points in VASP, in r²SCAN+rVV10, r²SCAN, PBEsol and the LDA, with Bader's charges by critic2 (96 atoms): 2,905 s on 32 vCPUs (AMD EPYC).", "a film's one-shot HSE06 single point in VASP, after one in r²SCAN+rVV10 (96 atoms): 5,059 s on 32 vCPUs (Intel Xeon).", "a crystal's single points in VASP, in r²SCAN+rVV10, r²SCAN, PBEsol and the LDA, with Bader's charges by critic2 (12 atoms): 248 s on 8 vCPUs (AMD EPYC).", "a crystal's one-shot HSE06 single point in VASP, after one in r²SCAN+rVV10, 3 runs (12 atoms): 174 to 248 s each on 8 vCPUs (AMD EPYC).", "a crystal's single points in VASP, in r²SCAN+rVV10, r²SCAN, PBEsol and the LDA, with Bader's charges by critic2, 2 runs (12 atoms): 169 to 322 s each on 16 vCPUs (AMD EPYC)."]}